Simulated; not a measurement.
{"material": "amorphous Ta₅₆Sc₄₄ oxide", "nominal_atomic_percent": {"O": 67.32, "Sc": 14.38, "Ta": 18.3}, "how_its_cells_were_made": "The learned potential PET-MAD-S 1.6 cooled 6 melts of about 98 atoms (starting temperature 4100 to 4400 K) at 90 to 96 K/ps, with its pressure corrected to DFT's, to 45% of their starting temperature, and then to 300 K in a few ps. VASP, in r²SCAN+rVV10 without spin, then relaxed each glass's atoms and volume at 0 K. Springs kept the hot anions from pairing. So fast a quench leaves more disorder than a real glass has, and the composition may really crystallise or unmix.", "cell": "Number 5 of 6. One cell's values scatter about the glass's.", "atoms_in_the_cell": {"O": 66, "Sc": 14, "Ta": 18}, "structure": {"method": "A learned potential's quench, last relaxed in r²SCAN+rVV10 by our DFT code.", "cubic_cell_side_angstrom": 10.824, "positions_angstrom": {"O": [[3.19, 9.87, 5.81], [6.27, 1.4, 10.39], [9.15, 9.07, 8.25], [8.36, 3.06, 6.18], [0.05, 0.48, 1.51], [5.45, 1.78, 2.28], [5.65, 9.31, 3.74], [4.61, 6.44, 0.2], [10.16, 1.13, 7.12], [2.59, 9.68, 0.08], [3.02, 1.84, 6.15], [0.17, 3.74, 7.23], [1.62, 0.77, 8.29], [5.21, 0.77, 4.81], [1.86, 7.99, 3.78], [3.94, 6.26, 3.2], [7.83, 9.9, 5.92], [9.16, 5.67, 6.74], [0.05, 2.89, 2.11], [9.05, 5.06, 1.23], [5.55, 6.48, 8.39], [6.98, 7.04, 1.22], [6.13, 4.5, 3.32], [2.33, 3.14, 8.06], [1.05, 0.38, 5.48], [7.44, 0.67, 8.0], [2.35, 7.26, 6.06], [3.8, 1.26, 0.18], [10.27, 3.91, 9.96], [7.42, 7.57, 6.82], [6.83, 6.79, 4.19], [0.45, 9.88, 3.66], [0.19, 9.05, 9.95], [0.54, 6.65, 8.57], [9.0, 4.4, 3.92], [0.31, 2.76, 5.01], [3.83, 3.93, 1.17], [0.79, 9.08, 7.17], [1.51, 2.43, 10.47], [7.46, 3.63, 8.7], [4.58, 3.0, 9.31], [10.06, 0.66, 10.01], [5.28, 9.99, 1.38], [9.64, 6.67, 3.0], [6.55, 4.07, 0.43], [4.22, 0.39, 8.52], [10.69, 8.65, 1.67], [0.52, 5.39, 4.8], [8.21, 9.69, 0.77], [2.35, 7.52, 1.17], [8.66, 2.49, 0.4], [2.99, 10.76, 2.96], [6.14, 8.75, 9.79], [7.82, 6.0, 9.57], [8.12, 8.9, 3.61], [5.56, 9.62, 6.74], [1.71, 5.33, 2.58], [4.98, 7.33, 5.74], [3.43, 4.83, 5.18], [5.76, 4.78, 6.24], [9.13, 0.93, 4.16], [10.42, 8.09, 5.29], [3.17, 5.42, 7.83], [3.35, 8.21, 8.72], [2.01, 5.52, 10.5], [5.4, 2.13, 6.98]], "Sc": [[10.08, 7.54, 7.31], [4.39, 10.08, 10.35], [7.22, 5.55, 7.48], [7.73, 5.59, 2.72], [8.47, 1.03, 5.96], [3.99, 3.69, 6.86], [7.28, 9.45, 8.0], [10.59, 4.81, 2.74], [6.85, 8.87, 1.97], [1.9, 9.28, 2.02], [1.77, 7.8, 9.99], [1.09, 4.78, 8.81], [10.7, 10.44, 8.34], [0.07, 1.17, 3.64]], "Ta": [[6.21, 6.92, 10.22], [4.79, 0.13, 3.03], [6.67, 8.53, 5.3], [3.85, 7.06, 7.37], [2.18, 6.15, 4.39], [8.42, 4.24, 10.5], [9.99, 9.95, 0.43], [5.28, 5.58, 4.5], [4.38, 0.36, 6.46], [1.06, 2.02, 6.71], [9.73, 4.15, 5.7], [5.19, 2.71, 0.67], [6.39, 2.08, 8.64], [1.41, 9.31, 5.4], [2.91, 1.78, 9.37], [3.07, 5.73, 1.2], [9.9, 8.4, 3.51], [10.57, 2.2, 0.37]]}}, "density": {"method": "The volume that VASP's r²SCAN+rVV10 gave after the learned potential's quench.", "known_error": "It was 4% from the measured density (root mean square) in 45 oxide glasses and dense films.", "g_per_cm3": 6.47}, "thermal_conductivity": {"method": "Calculated by the harmonic theory of Allen and Feldman, in r²SCAN+rVV10 without spin, by our plane-wave PAW DFT code. That relaxed the cell's atoms again at its volume, to 0.003 eV/Å, and found its force constants by perturbation theory, at 500 eV and Γ. They were interpolated to 4×4×4 wavevectors, with the long-ranged forces of the Born charges. A mode's diffusivity sums its couplings to the others by the heat flux, and we gave that sum's delta function a Gaussian's standard deviation of 1.2 meV, which is four spacings of the lower half of the modes. The modes have Bose–Einstein statistics, and the structure is frozen at every temperature. Anharmonicity, the long free paths of sound waves, any electrons' heat and a film's interfaces are left out.", "known_error": "It usually reads low, and it failed its check on films. For about 55 bulk oxide glasses at room temperature, it gave a median 0.8 of the measured value, and 0.65 to 1.1 for eight in ten. About a quarter of those were measured as diffusivities, which we multiplied by our own heat capacities. For 19 oxide and nitride films the median was 0.8 too, but that range was 0.5 to 1.6, and it predicted the changes between one laboratory's films no better than assuming none. In–Zn and In–Ga–Zn oxides read 0.45 to 0.75, and no oxide of Hf or Zr could be checked. Other temperatures are nearly unchecked, and the cold values can be much lower still, as Si₃N₄'s was at 100 K.", "at_300_k_w_per_m_k": 0.841, "along_x_y_and_z_at_300_k_w_per_m_k": [0.807, 0.842, 0.874], "by_temperature_w_per_m_k": {"100 K": 0.396, "150 K": 0.562, "200 K": 0.686, "250 K": 0.776, "300 K": 0.841, "400 K": 0.924, "500 K": 0.971, "600 K": 1.0}}, "dielectric_response": {"method": "Perturbation theory in r²SCAN+rVV10 by our DFT code, on a shifted 2×2×2 mesh, with the ions' part from the harmonic modes at Γ. One soft mode can dominate that part in a cell.", "known_error": "These weren't themselves checked against measurements. In 356 oxide cells both constants were a median 2% above those of a method in VASP, whose static constant erred by about 25% against measured oxides. That one was 1.6 to 1.8 times too high for five of nine films with much La or Zr, and only 0.4 to 0.6 of the four highest measured constants, those of Nb₂O₅, SrTa₂O₆, LaLuO₃ and a bismuth borate.", "electronic_dielectric_constant": 4.32, "static_dielectric_constant": 18.9, "mean_born_charges_e": {"O": -2.47, "Sc": 3.99, "Ta": 5.95}}, "run_times": ["r²SCAN+rVV10 relaxation, perturbation theory with a field and Allen–Feldman sums in our DFT code (98 atoms): 490 s on 16 vCPUs (AMD EPYC)."]}